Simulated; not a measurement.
{"formula": "ZrSn(PO4)2", "space_group": "C2/m", "property": "large polarons", "method": {"name": "r²SCAN, by Fröhlich's model and Feynman's solution of it, from the band masses, the Born charges and the vibrations at Γ", "program": "dft", "known_error": "In our tests on six simple semiconductors and halides, the electrons' coupling lay within 20% of the value that follows from measurements in five (listed by Devreese, arXiv:cond-mat/0004497) and was half of it in CuCl (whose measured phonon we took from memory), and holes, edges of d or f bands and compounds of Pb, Bi or Po weren't tested."}, "notes": ["The values leave out spin–orbit coupling.", "The remaining notes are on the crystal's structure and ground state.", "The gap in r²SCAN is typically 20 to 30% too narrow, by our tests."], "caution": "Some of these results are doubtful; see the notes after them.", "structure": {"cell": {"a": 8.357, "b": 5.371, "c": 7.499, "beta": 89.8}, "sites": [["Zr", "2a", 0, 0, 0], ["Sn", "2c", 0, 0, 0.5], ["P", "4i", 0.356, 0, 0.77], ["O", "4i", 0.2334, 0, 0.923], ["O", "4i", 0.2837, 0, 0.5866], ["O", "8j", 0.0373, 0.2647, 0.2038]], "relaxed_in": "r²SCAN", "starting_structure": "a calculated one from the Alexandria database"}, "values": {"electron_frohlich_coupling": null, "electron_polaron_binding_meV": null, "electron_polaron_mass_m_e": null, "hole_frohlich_coupling": null, "hole_polaron_binding_meV": null, "hole_polaron_mass_m_e": null, "mean_longitudinal_polar_phonon_meV": null}, "ground_state": {"method": "r²SCAN", "program": "dft", "energy_above_hull_meV_per_atom": 59, "magnetic_order": "none"}, "notes_on_the_results": {"notes": ["A vibration at Γ is imaginary, at 85i cm⁻¹, so the crystal would distort. That vibration's kinetic energy is 52% Sn and 41% O. The model can't be solved with that vibration. ε∞, which doesn't depend on the vibrations, is 3.49."]}, "run_times": {"this_property": ["r²SCAN DFPT Γ-point phonons, permittivity and Born charges with their ground state (12 atoms, 48 k-points, further k-points of its own for the field's response): 34 s on 16 vCPUs (Intel Xeon).", "r²SCAN single point with band energies, 2 runs (12 atoms, 48 k-points): 5 s (bands at 105 k-points) and 14 s (bands at 189 k-points) on 16 vCPUs (Intel Xeon).", "Together these used 14 vCPU-minutes."]}}